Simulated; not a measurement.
{"formula": "BaSr2V2O8", "space_group": "R-3m", "property": "relaxed structure and formation energy", "method": {"name": "r²SCAN", "program": "dft", "known_error": "On oxides and halides in our tests, it missed measured formation enthalpies by 0.07 eV per atom and volumes by 1% on average. Its competing phases and elements may have used any of our builds. Put on one zero, their energies agreed within 0.13 meV per atom in nine of ten, but about one magnetic run in fifty ended in another state."}, "notes": ["The hull is built from a list of measured and predicted phases of these elements, in the same method. Most of those were relaxed by a learned potential and then loosely by DFT, which in a few left the potential's cell as it was.", "In our tests the cohesive energies of 22 transition metals missed by 0.4 eV per atom on average, and a compound carries its elements' errors in proportion.", "A label such as O1 counts that element's sites, in the structure's order.", "The formation energy is relative to bcc Ba, fcc Sr (ferromagnetic in r²SCAN, unlike the real metal; the moments lower that metal by about 8 meV per Sr atom), bcc V and O₂ molecules.", "Our list of phases has no other structure of this formula, so none was compared.", "In our tests on thirteen oxides of pentavalent V, the gap in r²SCAN was from 13% narrower than the measured one to 30% wider, and more often wider."], "caution": "Some of these results are doubtful; see the notes after them.", "structure": {"cell": {"a": 5.651, "c": 20.487}, "sites": [["Ba", "3a", 0, 0, 0], ["Sr", "6c", 0, 0, 0.2036], ["V", "6c", 0, 0, 0.4091], ["O", "6c", 0, 0, 0.3258], ["O", "18h", 0.164, 0.836, 0.562]], "relaxed_in": "r²SCAN", "before_relaxation": {"source": "a calculated one, made by putting other elements into a structure from the Materials Project or the Crystallography Open Database and relaxing it with the learned potential PET-OMat", "space_group": "R-3m", "cell": {"a": 5.76, "c": 20.672}, "sites": [["Ba", "3a", 0, 0, 0], ["Sr", "6c", 0, 0, 0.2033], ["V", "6c", 0, 0, 0.4088], ["O", "6c", 0, 0, 0.3246], ["O", "18h", 0.1644, 0.8356, 0.5622]]}}, "values": {"formation_energy_eV_per_atom": -3.132, "energy_above_hull_meV_per_atom": 0, "cohesive_energy_eV_per_atom": 6.03, "band_gap_eV": 4.12, "gap_is_direct": false, "least_direct_gap_eV": 4.26, "density_g_per_cm3": 4.77, "volume_Å3_per_atom": 14.53, "magnetic_order": "none", "dimensions_of_bonding": 3, "is_polar": false, "nearest_neighbours_Å": {"V–O": 1.71, "Sr–O": 2.5, "Ba–O": 2.71}, "neighbours": {"Ba": "12 O (6 at 2.71 and 6 at 3.27 Å)", "Sr": "10 O (1 at 2.50, 3 at 2.62 and 6 at 2.87 Å)", "V": "4 O at 1.71 Å [VO₄ tetrahedron]", "O1": "1 V at 1.71 Å, 1 Sr at 2.50 Å and 3 Ba at 3.27 Å", "O2": "1 V at 1.71 Å, 3 Sr (1 at 2.62 and 2 at 2.87 Å) and 1 Ba at 2.71 Å"}, "shortest_distances_of_other_pairs_Å": {"Sr–V": 3.44, "Sr–Sr": 3.6, "Ba–V": 3.61, "V–V": 3.72}, "lowest_mixture_of_other_formulas": [{"formula": "Sr3V2O8", "space_group": "R-3m", "share_of_atoms": 0.667, "formation_energy_eV_per_atom": -3.125, "structure_is_from": "the Materials Project"}, {"formula": "Ba3V2O8", "space_group": "R-3m", "share_of_atoms": 0.333, "formation_energy_eV_per_atom": -3.145, "structure_is_from": "the Materials Project"}], "energy_above_that_mixture_meV_per_atom": 0}, "notes_on_the_results": {"notes": ["A learned potential took the relaxation's first steps, and DFT finished it. Its relaxation looked for no distortion of lower symmetry, except any that an order of spins or orbitals brings. A separate calculation of its harmonic phonons, in the same method, gave an imaginary mode. That may mean that the crystal would distort at 0 K. These values are for the structure as given.", "Through its 12 O, Ba shares faces with 8 Sr, and edges with 6 Ba and 6 V. Through its 10 O, Sr shares faces with 4 Ba and 3 Sr, edges with 3 V, and corners with 6 Sr and 4 V. Through its 4 O, V shares edges with 3 Ba and 3 Sr, and corners with 4 Sr.", "No moments survive from a start with parallel spins.", "The band gap is indirect, from the zone-boundary point k = (0, 0, 1.5) to the zone-boundary point k = (0.5, 0, 0.5). The least direct gap lies at the zone-boundary point k = (0.5, 0, 0.5). Here k is in the reciprocal axes of the conventional cell."]}, "run_times": {"relaxation_and_ground_state": ["The learned potential PET-OMat, first guess at the structure, which DFT may not use (13 atoms): 9 s on 4 vCPUs (Intel Xeon).", "r²SCAN single point, 2 runs (13 atoms): 9 s (245 k-points) and 13 s (4×4×4 k-mesh, spin-polarised) on 4 vCPUs (AMD EPYC).", "r²SCAN relaxation (13 atoms, 4×4×4 k-mesh, 6 steps): 14 s on 4 vCPUs (AMD EPYC).", "r²SCAN single point with band energies, 3 runs (13 atoms, 4×4×4 k-mesh): from 9 s (bands at 11 k-points) to 14 s (bands at 41 k-points) on 4 vCPUs (AMD EPYC), summing to 34 s.", "Together these used 5.3 vCPU-minutes."]}}